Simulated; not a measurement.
{"formula": "YSc2O4", "space_group": "Cmcm", "property": "orbital make-up of the electronic states", "method": {"name": "r²SCAN, with Löwdin's projections of the states", "program": "our DFT code", "known_error": "In our tests on 61 crystals, our DFT code and VASP agreed within 0.05 eV on a centre and 1 point on a share nine times in ten, but another choice of orbitals often changes a share by 10 to 60% of itself, and typically moves a centre by 0.1 eV, or by 0.3 for an early metal's d and 0.7 for a metal's p."}, "notes": ["Our DFT code projects the states on free atoms' orbitals, made orthogonal by Löwdin's method, and our own script averages over energy, so counts and shares are approximate.", "A shell's centre is the mean energy of the middle 80% of its filled states, over all its element's atoms, and its marks are the means around their 10% and 90% points. Its count includes its share of the bonds, so a formally empty shell has one too.", "What a shell has below the lowest energy that is counted, as in the 2s bands of N, O and F, is left out, so its count can be short.", "Energies are from the Fermi level, and states are counted down to −12 eV. A shell may have gaps between its marks, so its centre is a mean and needn't be a level. Weight in a distant band can pull a mark far out, and the centre too.", "Densities of states are of both spins, and are converged to about 5%, except beside narrow peaks and in dips. Those at the Fermi level are averaged over about 0.1 eV, so beside a steep edge they take in its tail.", "The rest of the states lies in shells that aren't named, such as most elements' outer s, or in no orbital, as between the atoms. Most metals' empty p shells aren't projected on, so their neighbours' counts and shares take in part of that weight.", "The d shells of Y and Sc are wide enough to take in part of the neighbours' states, so their weight in the filled states and at the Fermi level can be too high."], "values": {"filled_shells": {"Y 4d": {"electrons_per_atom": 1.3, "centre_eV": -6.74, "lower_mark_eV": -8.2, "upper_mark_eV": -2.0}, "Sc 3d": {"electrons_per_atom": 1.4, "centre_eV": -5.7, "lower_mark_eV": -8.1, "upper_mark_eV": -0.5}, "O 2p": {"electrons_per_atom": 5.0, "centre_eV": -6.71, "lower_mark_eV": -8.0, "upper_mark_eV": -5.6}}, "states_at_the_fermi_level_per_eV_per_atom": 0.14, "mean_states_per_eV_per_atom_in_ranges_from_the_fermi_level": {"−1.5 to 0 eV": 0.09, "−0.3 to 0 eV": 0.13, "0 to 0.3 eV": 0.3, "0 to 1.5 eV": 0.57}, "shares_at_the_fermi_level_percent": {"Sc 3d": 63, "Y 4d": 26, "O 2p": 8, "the rest": 3}, "states_at_the_fermi_level_per_eV_per_atom_of_its_element": {"Y 4d": 0.26, "Sc 3d": 0.32, "O 2p": 0.021}}, "structure": {"cell": {"a": 3.12, "b": 10.33, "c": 10.291}, "sites": [["Y", "4c", 0, 0.1207, 0.25], ["Sc", "8f", 0, 0.3713, 0.0688], ["O", "4a", 0, 0, 0], ["O", "4c", 0, 0.4611, 0.25], ["O", "8f", 0, 0.2737, 0.6149]], "relaxed_in": "r²SCAN", "starting_structure": "a calculated one from the Alexandria database"}, "ground_state": {"method": "r²SCAN", "program": "our DFT code", "energy_above_hull_meV_per_atom": 32, "magnetic_order": "none"}, "notes_on_the_results": {"notes": ["Within 1.5 eV of the Fermi level the density of states, per eV and atom and averaged over about 0.1 eV, is highest (0.85) at the upper end of that range. Within 1.5 eV of the Fermi level it is lowest (0.037) at the lower end of that range."]}, "run_times": {"this_property": ["Our DFT code, r²SCAN single point with density of states (14 atoms, 576 k-points, 3,388-point k-mesh for the density of states): 37 s on 16 vCPUs (AMD EPYC)."]}}